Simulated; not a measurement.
{"formula": "Ca2Pd5Si3", "space_group": "Ibam", "property": "electric field gradients and quadrupole couplings", "method": {"name": "r²SCAN", "program": "our DFT code", "known_error": "In our tests on 74 crystals, 83 quadrupole couplings of various elements lay typically 10% from the measured ones, and within 25% four times in five, though small ones can be far off."}, "notes": ["The gradients are for atoms at rest. Vzz is the tensor's principal value of largest size. A coupling is the size of eQVzz/h, for the isotope's tabulated quadrupole moment Q (Stone, IAEA, INDC(NDS)-0833, 2021). A site's number counts its element's sites in the structure's order."], "caution": "Some of these results are doubtful; see the notes after them.", "structure": {"cell": {"a": 9.368, "b": 12.266, "c": 6.267}, "sites": [["Ca", "8j", 0.2518, 0.1314, 0], ["Pd", "4a", 0, 0, 0.25], ["Pd", "8g", 0, 0.2318, 0.25], ["Pd", "8j", 0.1276, 0.3912, 0], ["Si", "4b", 0.5, 0, 0.25], ["Si", "8j", 0.1224, 0.8775, 0]], "relaxed_in": "r²SCAN", "starting_structure": "a calculated one from the Alexandria database"}, "values": {"sites": {"Ca": {"Vzz_1e21_V_per_m2": 0.63, "asymmetry": 0.63, "Vzz_axis": "along c", "isotope": "43Ca", "quadrupole_coupling_size_MHz": 0.618, "highest_NQR_line_MHz": 0.127}, "Pd1": {"Vzz_1e21_V_per_m2": -9.04, "asymmetry": 1.0, "isotope": "105Pd", "quadrupole_coupling_size_MHz": 144, "highest_NQR_line_MHz": 38.2}, "Pd2": {"Vzz_1e21_V_per_m2": 8.34, "asymmetry": 0.24, "isotope": "105Pd", "quadrupole_coupling_size_MHz": 133, "highest_NQR_line_MHz": 39.5}, "Pd3": {"Vzz_1e21_V_per_m2": -3.03, "asymmetry": 0.53, "isotope": "105Pd", "quadrupole_coupling_size_MHz": 48.3, "highest_NQR_line_MHz": 13.8}, "Si1": {"Vzz_1e21_V_per_m2": -0.34, "asymmetry": 0.47}, "Si2": {"Vzz_1e21_V_per_m2": -1.69, "asymmetry": 0.54}}}, "ground_state": {"method": "r²SCAN", "program": "our DFT code", "energy_above_hull_meV_per_atom": 58, "magnetic_order": "none"}, "notes_on_the_results": {"notes": ["The gradient at Pd1, Pd2 and Pd3 is what is left of large parts that cancel. In our repeats of gradients over 0.3 × 10²¹ V/m² that passed our other checks, our DFT code's and VASP's sizes differed by over a quarter at 3 of 36 sites of Pd and 12 of 55 of Pt.", "At Pd1, Pd2, Pd3, Si1 and Si2, a coarser mesh of k-points may change the gradient by up to a quarter, or by 0.04 × 10²¹ V/m² where it is small.", "Where the asymmetry is near 1, Vzz's sign and axis say little."]}, "run_times": {"this_property": ["Our DFT code, r²SCAN single point with electric field gradients, 2 runs (20 atoms): 15 s (600 k-points) and 17 s (256 k-points) on 16 vCPUs."]}}